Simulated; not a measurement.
{"formula": "Ca2Rh4Sn3Sb", "space_group": "P-4m2", "property": "Mössbauer parameters", "of": {"nucleus": "119Sn"}, "method": {"name": "r²SCAN", "program": "dft", "known_error": "In our tests its isomer shifts missed 27 measured ones by 0.12 mm/s on average, and its splittings were typically a quarter off, and too large for tin(II)."}, "notes": ["The parameters are for atoms at rest. Velocities are for the γ ray of 23.87 keV. The splitting has the sign of eQVzz, for the excited level's tabulated quadrupole moment Q of −132 mb (Stone, IAEA, INDC(NDS)-0833, 2021). A site's number counts its element's sites in the structure's order.", "The isomer shift is against CaSnO₃ or SnO₂, from the density at the nucleus by a straight line that is fitted to the measured shifts of 27 sites. How well it ranks similar crystals hasn't been tested.", "Spin–orbit coupling is left out, which can move the gradients at and beside Sn and Sb. In our tests it moved some heavy elements' by next to nothing, and Bi's in Bi₂Se₃ by over half."], "values": {"sites": {"Sn1": {"isomer_shift_mm_per_s": 1.7, "quadrupole_splitting_mm_per_s": 0.91, "Vzz_1e21_V_per_m2": -11.0, "asymmetry": 0, "Vzz_axis": "along c"}, "Sn2": {"isomer_shift_mm_per_s": 1.69, "quadrupole_splitting_mm_per_s": 0.6, "Vzz_1e21_V_per_m2": -7.22, "asymmetry": 0.11, "Vzz_axis": "along c (towards a neighbouring Rh)"}}, "mean_isomer_shift_mm_per_s": 1.69}, "structure": {"cell": {"a": 4.479, "c": 10.642}, "sites": [["Ca", "2g", 0, 0.5, 0.2426], ["Rh", "1a", 0, 0, 0], ["Rh", "1b", 0.5, 0.5, 0], ["Rh", "2g", 0, 0.5, 0.6286], ["Sn", "1c", 0.5, 0.5, 0.5], ["Sn", "2g", 0, 0.5, 0.8725], ["Sb", "1d", 0, 0, 0.5]], "relaxed_in": "r²SCAN", "starting_structure": "a calculated one from the Alexandria database"}, "ground_state": {"method": "r²SCAN", "program": "dft", "energy_above_hull_meV_per_atom": 33, "magnetic_order": "none"}, "notes_on_the_results": {"notes": ["By Löwdin's projections, Sn1's valence shell holds 1.39 s and 2.72 p electrons, of which the p orbital along the axis of Vzz holds 1.06 electrons, and the two across it 0.83 each on average; Sn2's valence shell holds 1.38 s and 2.84 p electrons, of which the p orbital along the axis of Vzz holds 0.98 electrons, and the two across it 0.93 each on average. These counts move charge from anions to cations, so they compare only between sites with like neighbours, and to about 0.03 electron. In our tests such counts followed large changes of a gradient, but not always those of about 10%. In a few test crystals an s electron was worth about +3.6 mm/s of shift, and a p electron −0.4."]}, "run_times": {"this_property": ["r²SCAN single point with electric field gradients (10 atoms, 1,960 k-points): 32 s on 16 vCPUs (AMD EPYC).", "r²SCAN single point with electric field gradients (10 atoms, 864 k-points): 52 s on 4 vCPUs (AMD EPYC).", "r²SCAN single point (10 atoms, 432 k-points): 44 s on 4 vCPUs (AMD EPYC).", "Together these used 15 vCPU-minutes."]}}